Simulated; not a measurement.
{"reaction": "MgCp(OH) → MgCp + OH", "what": "Loss of OH from (cyclopentadienyl)(hydroxo)magnesium as a radical, in the gas", "ligands": {"Cp": "cyclopentadienyl", "OH": "hydroxo"}, "about": "Each species is calculated as one uncharged molecule in vacuum, in its lowest form found, whatever its form in a real solid, liquid or vapour. Molecules are chosen to fill series, and some have never been made.", "series": ["Loss of X from MgCpX as a radical, in the gas", "Loss of OH from Mg(OH)Z as a radical, in the gas"], "method": {"program": "The DFT code, in Gaussian basis sets, with all electrons and scalar relativity (X2C).", "structures": "Shapes, conformers and spins were searched with the learned potential OrbMol-v2. The lowest few of each spin were then relaxed in PBE0-D3(BJ), which also gave the harmonic vibrations. That used x2c-TZVPPall on C and H, and the energies' basis on other atoms.", "energies": "Single points on those structures, each with a search for lower electronic states, in x2c-TZVPPall (quadruple zeta from K on) with added diffuse functions, and with no counterpoise correction. Open shells are unrestricted, and so is a singlet where that lowers it. Each species has the spin that is lowest in ωB97M-V, which is the main method. ωB97M(2) is a double hybrid.", "CCSD(T)": "On restricted Hartree–Fock orbitals, in x2c-TZVPPall, plus MP2's change on going to x2c-QZVPPall with added diffuse functions. Hf to Hg instead have cc-pwCVTZ-PP and cc-pwCVQZ-PP, with core potentials. The valence is correlated, with any shells just under it, and the rest is frozen. It isn't extrapolated to a complete basis.", "thermal_terms": "An ideal gas at 1 bar, of rigid rotors with PBE0-D3(BJ)'s unscaled harmonic vibrations. The entropy of modes under about 100 cm⁻¹ is damped by Grimme's formula. Only one conformer counts, so entropies and free energies of floppy molecules are rough. All the methods share these terms, and the spin–orbit shift.", "charges_and_bond_orders": "Intrinsic charges and spin populations come from the DFT code's own form of intrinsic atomic orbitals, and bond orders are Wiberg–Mayer indices in similar orbitals.", "spin_orbit_coupling": "Only degenerate radicals' first-order lowering is counted, from their PBE0 orbitals, or for a free atom from the DFT code's built-in PBE atom."}, "check_against_measurements": "This reaction counts as unchecked, as the check had too few cases like it. On 36 measured main-group bond enthalpies (nearly all to H, halogens or alkyls, and none of them to Ga or In), ωB97M-V is off by a mean of 10 kJ/mol (3.1%), and passes the marks that were set beforehand.", "check_of_the_search": "Of 139 random reactions that were searched again, with 2.5 times the effort and other random starts, 0 of 263 species and 2 of 32 saddles came out over 4 kJ/mol lower. The largest fall in a barrier was 41 kJ/mol (13%). The reaction enthalpies moved by a mean of 0.1 kJ/mol (0.04%). That leaves out 1 whose repeat hadn't ended.", "products_less_reactants": {"enthalpy_at_298_K_kJ_per_mol": {"ωB97M-V": 459.4, "PBE0-D3(BJ)": 430.9, "r²SCAN-D4": 436.6, "ωB97M(2)": 442.9, "CCSD(T)": 455.6}, "agreement": "The 5 values agree on its sign. They span 28 kJ/mol, or 6% of ωB97M-V's.", "its_parts_kJ_per_mol": {"ωB97M-V electronic energy": 468.0, "spin–orbit shift": -0.8, "PBE0-D3(BJ) zero-point energy": -9.8, "heating to 298 K": 1.9}, "PBE0-D3(BJ)_entropy_at_298_K_J_per_mol_K": 119, "ωB97M-V_Gibbs_energy_at_1_bar_kJ_per_mol": {"298 K": 424, "500 K": 398, "700 K": 373}, "D3(BJ)_dispersion's_part_of_PBE0's_value_kJ_per_mol": 3.1}, "the_broken_bond_in_PBE0-D3(BJ)": {"ligand": "OH", "distances_Å": {"Mg–O": 1.79}, "bond_order": 0.36, "relaxed_force_constant_N_per_m": 223, "ligand's_intrinsic_charge_e": -0.85, "ligand's_Bader_charge_e": -0.88, "electronic_energy_to_part_the_unrelaxed_fragments_kJ_per_mol": 441, "their_relaxation_afterwards_kJ_per_mol": {"the rest": -2, "the ligand": -1}}, "ceilings_on_the_rate": {"method": "A rough ceiling, as no path was searched: the equilibrium constant, times the rate at which the two products would rejoin if every collision of hard spheres 5 Å across did so, and at most kT/h. A barrier to rejoining, a change of spin or the need to line up makes the real rate lower, perhaps by powers of ten. It's the forward rate alone, in the high-pressure limit, so a small molecule at a reactor's pressure can be far slower, and a surface far faster. The rates aren't checked against measurements, and an error of 10 kJ/mol changes one 8-fold at 300 °C. The methods share their entropies, whose error can be tenfold too, and isn't in the spread.", "200 °C": {"log10_of_the_rate_per_s": {"ωB97M-V": -34.3, "PBE0-D3(BJ)": -31.2, "r²SCAN-D4": -31.8, "ωB97M(2)": -32.5, "CCSD(T)": -33.9}, "spread_across_methods_in_powers_of_ten": 3.1, "in_ωB97M-V": {"set_by": "the products' parting", "ΔH_kJ_per_mol": 458, "log10_of_the_prefactor_of_exp(−ΔH/RT)_per_s": 16.2}}, "300 °C": {"log10_of_the_rate_per_s": {"ωB97M-V": -25.5, "PBE0-D3(BJ)": -22.9, "r²SCAN-D4": -23.4, "ωB97M(2)": -24.0, "CCSD(T)": -25.2}, "spread_across_methods_in_powers_of_ten": 2.6, "in_ωB97M-V": {"set_by": "the products' parting", "ΔH_kJ_per_mol": 457, "log10_of_the_prefactor_of_exp(−ΔH/RT)_per_s": 16.2}}, "400 °C": {"log10_of_the_rate_per_s": {"ωB97M-V": -19.3, "PBE0-D3(BJ)": -17.1, "r²SCAN-D4": -17.5, "ωB97M(2)": -18.0, "CCSD(T)": -19.0}, "spread_across_methods_in_powers_of_ten": 2.2, "in_ωB97M-V": {"set_by": "the products' parting", "ΔH_kJ_per_mol": 456, "log10_of_the_prefactor_of_exp(−ΔH/RT)_per_s": 16.1}}}, "species": [{"species": "MgCp(OH)", "name": "(cyclopentadienyl)(hydroxo)magnesium", "formula": "C5H6MgO", "spin": "singlet", "starts_relaxed": {"by the learned potential": 32, "by DFT, until clearly higher": 1}, "in_PBE0-D3(BJ)": {"bonds_to_the_centre": [{"ligand": "Cp", "count": 1, "binds": "by 5 of its 5 possible donor atoms", "distances_Å": {"Mg–C": [2.3, 2.302, 2.304, 2.307, 2.308]}, "sum_of_those_bonds'_orders": 0.29, "ligand's_intrinsic_charge_e": -0.9}, {"ligand": "OH", "count": 1, "distances_Å": {"Mg–O": 1.79}, "bond_order": 0.36, "relaxed_force_constant_N_per_m": 223, "ligand's_intrinsic_charge_e": -0.85}], "angles_degrees": {"Cp–Mg–O": [177]}, "centre's_charge_e": {"intrinsic": 1.76, "Bader": 1.73}, "dipole_moment_D": 1.39, "highest_filled_level_eV": -7.0, "orbital_gap_eV": 6.36, "zero_point_energy_kJ_per_mol": 251.7, "entropy_at_298_K_J_per_mol_K": 359, "strongest_harmonic_infrared_bands_[cm⁻¹,km/mol]": [[264, 35], [283, 81], [815, 357], [1033, 53], [4051, 61]], "atoms_Å": "Mg 0.000 0.000 0.000; C 0.303 2.201 -0.612; C -0.850 2.127 0.206; C -1.814 1.338 -0.467; C -1.256 0.924 -1.700; C 0.052 1.457 -1.789; H 1.207 2.747 -0.386; H -0.981 2.608 1.164; H -2.808 1.111 -0.112; H -1.750 0.326 -2.451; H 0.731 1.336 -2.620; O 0.599 -1.446 0.868; H 1.160 -2.202 0.748"}}, {"species": "MgCp", "name": "(cyclopentadienyl)magnesium", "formula": "C5H5Mg", "spin": "doublet", "⟨S²⟩_in_ωB97M-V": 0.75, "starts_relaxed": {"by the learned potential": 24, "by DFT, until clearly higher": 1}, "in_PBE0-D3(BJ)": {"bonds_to_the_centre": [{"ligand": "Cp", "count": 1, "binds": "by 5 of its 5 possible donor atoms", "distances_Å": {"Mg–C": [2.349, 2.349, 2.351, 2.352, 2.353]}, "sum_of_those_bonds'_orders": 0.27, "ligand's_intrinsic_charge_e": -0.94}], "centre's_charge_e": {"intrinsic": 0.94, "Bader": 0.89}, "centre's_intrinsic_spin_population": 0.94, "dipole_moment_D": 0.46, "highest_filled_level_eV": -4.89, "orbital_gap_eV": 2.96, "zero_point_energy_kJ_per_mol": 219.4, "entropy_at_298_K_J_per_mol_K": 295, "strongest_harmonic_infrared_bands_[cm⁻¹,km/mol]": [[383, 48], [802, 247], [1033, 30], [1156, 8], [1470, 5]], "atoms_Å": "Mg 0.000 0.000 0.000; C -0.815 2.184 -0.316; C 0.221 2.251 0.643; C 1.426 1.867 0.013; C 1.135 1.562 -1.337; C -0.250 1.758 -1.540; H -1.852 2.436 -0.150; H 0.114 2.563 1.672; H 2.402 1.834 0.474; H 1.850 1.255 -2.087; H -0.779 1.628 -2.472"}}, {"species": "OH", "name": "hydroxyl radical", "formula": "HO", "smiles": "[OH]", "spin": "doublet", "⟨S²⟩_in_ωB97M-V": 0.753}], "run_times": ["search over shapes, conformers and spins, with the learned potential OrbMol-v2, 3 runs (2 to 13 atoms): 14 to 36 s each on 4 vCPUs (AMD EPYC, Intel Xeon).", "PBE0-D3(BJ) relaxations and vibrations, in the DFT code, 3 runs (2 to 13 atoms): 5 to 46 s each on 4 vCPUs (AMD EPYC).", "single points in four functionals, with PBE0's charges and bond orders, in the DFT code, 3 runs (2 to 13 atoms): 8 to 74 s each on 4 vCPUs (AMD EPYC).", "CCSD(T) in a triple-zeta basis, and MP2 in a quadruple-zeta one, in the DFT code, 2 runs (11 to 13 atoms): 39 to 84 s each on 16 vCPUs (AMD EPYC).", "CCSD(T) in a triple-zeta basis, and MP2 in a quadruple-zeta one, in the DFT code (2 atoms): 3 s on 4 vCPUs (AMD EPYC).", "PBE0-D3(BJ) single points of the two unrelaxed fragments, in the DFT code (11 atoms): 7 s on 4 vCPUs (AMD EPYC)."]}